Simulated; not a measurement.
{"formula": "FeSbO4", "space_group": "Cmmm", "property": "relaxed structure and formation energy", "method": {"name": "r²SCAN+U (U = 2.5 eV on Fe)", "program": "dft", "known_error": "On oxides and halides with a U in our tests, it missed measured formation enthalpies by 0.03 eV per atom and volumes by 1% on average. Its competing phases and elements may have used any of our builds. Put on one zero, their energies agreed within 0.13 meV per atom in nine of ten, but about one magnetic run in fifty ended in another state."}, "notes": ["A learned potential took the relaxation's first steps, and DFT finished it. No distortion of lower symmetry was looked for, except any that an order of spins or orbitals brings, so the crystal may be unstable against one.", "The values with spin–orbit coupling rest on a further run, with no atom moved and the spins started along c. All the others leave it out.", "The hull is built from a list of measured and predicted phases of these elements, in the same method. Most of those were relaxed by a learned potential and then loosely by DFT, which in a few left the potential's cell as it was.", "The energies of the metals with a U, and of O₂, F₂ and Cl₂, each have a shift that is fitted to measured formation enthalpies.", "A label such as O1 counts that element's sites, in the structure's order.", "The formation energy is relative to Fe's fitted energy, rhombohedral Sb and O₂'s fitted energy.", "The relaxed crystal is itself among the listed phases, one from the Materials Project.", "Its gap is called direct or indirect in the zone of the magnetic cell, which is twice as large as the crystal's primitive cell and folds its bands.", "In our tests on oxides, the gap in r²SCAN with a U missed measured ones by 0.5 eV on average, and was about as often too wide as too narrow.", "r²SCAN+U can choose the wrong magnetic order, or give one to a crystal that really has none."], "values": {"formation_energy_eV_per_atom": -1.689, "energy_above_hull_meV_per_atom": 0, "band_gap_eV": 2.33, "gap_is_direct": true, "least_direct_gap_eV": 2.33, "density_g_per_cm3": 6.01, "volume_Å3_per_atom": 11.12, "magnetic_order": "antiferromagnetic", "kind_of_order_is_decided_in_this_method": true, "net_moment_μB_per_formula_unit": 0.0, "formation_energy_with_spin_orbit_eV_per_atom": -1.682, "band_gap_with_spin_orbit_eV": 2.33, "dimensions_of_bonding": 3, "is_polar": false, "nearest_neighbours_Å": {"Sb–O": 1.96, "Fe–O": 2.0}, "neighbours": {"Fe": "6 O (4 at 2.00 and 2 at 2.06 Å) [FeO₆ octahedron, angles 79 to 101°]", "Sb": "6 O (2 at 1.96 and 4 at 2.01 Å) [SbO₆ octahedron, angles 80 to 100°]", "O1": "1 Sb at 1.96 Å and 2 Fe at 2.00 Å", "O2": "2 Sb at 2.01 Å and 1 Fe at 2.06 Å"}, "shortest_distances_of_other_pairs_Å": {"Fe–Fe": 3.09, "Sb–Sb": 3.09, "Fe–Sb": 3.58}, "lowest_mixture_of_other_formulas": [{"formula": "FeSb2O6", "space_group": "P4_2/mnm", "share_of_atoms": 0.75, "formation_energy_eV_per_atom": -1.679, "structure_is_from": "the Materials Project"}, {"formula": "Fe2O3", "space_group": "R-3c", "share_of_atoms": 0.208, "formation_energy_eV_per_atom": -1.703, "structure_is_from": "the Materials Project"}, {"formula": "O2", "share_of_atoms": 0.042}], "energy_above_that_mixture_meV_per_atom": -75}, "measured": ["Measured on FeSbO4 (rutile, P42/mnm): density 6 g/cm³ (powder)."], "structure": {"cell": {"a": 6.452, "b": 6.693, "c": 3.091}, "sites": [["Fe", "2a", 0, 0, 0], ["Sb", "2c", 0.5, 0, 0.5], ["O", "4h", 0.1968, 0, 0.5], ["O", "4i", 0, 0.3075, 0]], "relaxed_in": "r²SCAN+U (U = 2.5 eV on Fe)", "before_relaxation": {"source": "a calculated one from the Materials Project", "space_group": "Cmmm", "cell": {"a": 6.473, "b": 6.698, "c": 3.075}, "sites": [["Fe", "2a", 0, 0, 0], ["Sb", "2c", 0.5, 0, 0.5], ["O", "4h", 0.1974, 0, 0.5], ["O", "4i", 0, 0.3071, 0]]}}, "notes_on_the_results": {"notes": ["Through its 6 O, Fe shares edges with 2 Fe, and corners with 8 Sb. Through its 6 O, Sb shares edges with 2 Sb, and corners with 8 Fe.", "Another structure of this formula, one from the Materials Project in space group I4_1md, lies 5 meV per atom below the crystal, which counts as a tie, and has nearly the same volume.", "Occupations of the d shells' natural orbitals, out of 1 for each spin, with U = 2.5 eV on Fe: Fe, majority 1.00 × 3, 0.99 × 2 and minority 0.26, 0.22, 0.10, 0.09, 0.06."]}, "run_times": {"relaxation_and_ground_state": ["r²SCAN+U single point, 15 runs: from 4 s (6 atoms, 128 k-points, light settings) to 13 s (24 atoms, 32 k-points, spin-polarised, light settings) on 4 vCPUs (AMD EPYC), summing to 2.1 min.", "r²SCAN+U single point (12 atoms, 288 k-points, spin-polarised): 8 s on 16 vCPUs (AMD EPYC).", "r²SCAN+U relaxation (6 atoms, 128 k-points, spin-polarised, 6 steps): 12 s on 4 vCPUs (AMD EPYC).", "r²SCAN+U relaxation (12 atoms, 64 k-points, spin-polarised, 6 steps): 8 s on 16 vCPUs (AMD EPYC).", "r²SCAN+U single point with band energies, 2 runs (12 atoms, 288 k-points, spin-polarised): 9 s (bands at 13 k-points) and 12 s (bands at 133 k-points) on 16 vCPUs (AMD EPYC).", "r²SCAN+U single point with band energies (12 atoms, 50 k-points, bands at 10 k-points, spin-polarised): 8 s on 4 vCPUs (AMD EPYC).", "r²SCAN+U+SOC single point with band energies (12 atoms, 50 k-points, bands at 10 k-points): 27 s on 16 vCPUs (AMD EPYC).", "Together these used 27 vCPU-minutes."]}}